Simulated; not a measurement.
{"property": "migration barrier of a dopant or an impurity", "host": "Cu", "host_structure": "fcc", "guest": "Zr", "defect": "Zr on a site of Cu, paired with a vacancy of Cu", "definition": "The highest point of the lowest path that was found on which the guest can travel without end in at least one direction, counted from the defect's lowest form (a form is a relaxed local minimum). As for diffusion in equilibrium, the path needn't pass through that form, though a guest that starts there has to get out of it first. Only paths on which the vacancy stays within 3.6 Å of the guest's site count, so the path has any way that the vacancy needs round the guest as well as their exchange. It leaves out the energy to form the vacancy.", "method": "Plane-wave PAW DFT in our DFT code, on the host's r²SCAN lattice, with the supercell fixed and all atoms free. Forms were relaxed from many starts and joined by climbing-image elastic bands, in r²SCAN at 420 eV, in 108 sites with 2×2×2 k-points. In all it took 7 relaxations and 8 bands in r²SCAN. r²SCAN's barrier is from single points on the deciding structures, at 520 eV with 4×4×4 k-points. It has no spin polarisation. There is no zero-point, thermal, spin–orbit or added dispersion term.", "known_errors": "r²SCAN missed 10 measured activation energies of solutes in Cu and Al by 0.23 eV on average (at worst 0.56 too low). No other host was checked. The search can miss a lower form or path. A second one, with other random starts and twice the effort, moved 3 of 97 barriers by over 0.1 eV. VASP, on the same structures, came within 0.02 eV of 18 r²SCAN barriers of closed-shell defects in hosts with a gap, on average, and 0.11 at worst.", "migration_barrier_eV": {"r2SCAN": 0.86}, "r2SCAN_barrier_is_for_travel": "in all three dimensions", "highest_hop_in_which_the_guest_moves": {"top_over_the_lowest_form_eV": {"r2SCAN": 0.26}, "top_over_its_own_lower_end_in_r2SCAN_as_relaxed_eV": 0.24}, "diffusion_by_thermal_vacancies": {"about": "The activation energy is the formation energy, less the binding (positive if they attract), plus the migration barrier, all in r²SCAN.", "r2SCAN_vacancy_formation_eV": 1.18, "r2SCAN_binding_of_the_lowest_pair_eV": 0.34, "r2SCAN_activation_energy_eV": 1.71}, "directions": {"about": "These are r²SCAN's as relaxed, and those by extent count from form A. Directions and planes are in the conventional cell, and stand for their equivalents, which together may span more dimensions than one path does. All but the lowest had a lighter search, and so are upper bounds.", "r2SCAN_barriers_by_extent_of_travel_eV": {"in all three dimensions": 0.9}}, "path": {"about": "Structures and energies here are r²SCAN's as relaxed, before the final single points, and energies count from form A. A letter stands for all of a form's copies by symmetry, and a hop may be taken either way. Up to five of the lowest forms are listed, with those on the path. Other atoms than those named may lie well off their sites.", "forms": {"A": {"r2SCAN_energy_eV": 0.0, "is": "Zr 0.4 Å from a site of Cu, with a site of Cu empty 2.5 Å from its own. Nearest to the guest are 11 Cu at 2.57 to 2.87 Å."}, "B": {"r2SCAN_energy_eV": 0.39, "is": "Zr on a site of Cu, with a site of Cu empty 3.6 Å from its own. Nearest to the guest are 12 Cu at 2.62 to 2.63 Å."}}, "hops": [{"hop": 1, "between": ["A", "B"], "largest_moves": "Cu by 2.4 Å", "r2SCAN_energies_along_it_eV": [0.0, 0.21, 0.71, 0.9, 0.79, 0.53, 0.39], "is_the_highest": true}, {"hop": 2, "between": ["A", "A"], "largest_moves": "Zr by 1.8 Å", "r2SCAN_energies_along_it_eV": [0.0, 0.09, 0.24, 0.19, 0.09, 0.0]}], "a_sequence_of_hops_that_repeats": [1, 1, 2], "at_the_highest_saddle": "Nearest to the guest are 12 Cu at 2.59 to 2.73 Å."}, "r2SCAN_as_relaxed_by_sites_in_the_supercell_eV": {"108": 0.9}, "structures": {"about": "The cells are the host's r²SCAN ones. The atoms are those within 4.5 Å of the guest, in Å from it, as r²SCAN relaxed them. The saddle needn't lie beside the lowest form.", "space_group": "Fm-3m (225)", "conventional_cell_ang": [[3.577, 0.0, 0.0], [0.0, 3.577, 0.0], [0.0, 0.0, 3.577]], "supercell_ang": [[0.0, 0.0, 10.73], [10.73, 0.0, 0.0], [0.0, 10.73, 0.0]], "lowest_form": ["Zr 0.00 0.00 0.00", "Cu 1.62 -0.30 -1.97", "Cu -0.30 1.62 -1.97", "Cu 1.61 -0.30 1.97", "Cu -0.30 1.62 1.97", "Cu 1.58 -2.11 0.00", "Cu -2.12 1.58 0.00", "Cu -0.25 -2.07 -1.81", "Cu -0.25 -2.07 1.81", "Cu -2.07 -0.25 -1.81", "Cu -2.07 -0.25 1.81", "Cu -2.03 -2.03 0.00", "Cu 3.23 -0.24 0.00", "Cu -0.24 3.23 0.00", "Cu -0.28 -0.28 -3.60", "Cu -0.28 -0.28 3.60", "Cu -0.26 -3.84 0.00", "Cu -3.84 -0.26 0.00", "Cu 3.28 1.51 -1.79", "Cu 3.28 1.51 1.79", "Cu 1.51 3.28 -1.79", "Cu 1.51 3.28 1.79", "Cu 1.54 1.54 -3.62", "Cu 1.54 1.54 3.62", "Cu 3.32 -2.08 -1.80", "Cu 3.32 -2.08 1.80", "Cu -2.08 3.32 -1.80", "Cu -2.08 3.32 1.80", "Cu 1.53 -2.11 -3.62", "Cu -2.11 1.53 -3.62", "Cu 1.53 -2.11 3.62", "Cu -2.11 1.53 3.62"], "highest_saddle": ["Zr 0.00 0.00 0.00", "Cu 1.72 -0.12 1.93", "Cu 1.72 -0.12 -1.93", "Cu 1.72 -1.97 0.00", "Cu -1.88 1.82 0.00", "Cu -0.16 1.75 -1.98", "Cu -0.16 1.75 1.98", "Cu -0.13 -1.94 1.84", "Cu -0.13 -1.94 -1.84", "Cu -1.96 -0.09 -1.83", "Cu -1.96 -0.09 1.83", "Cu 0.95 2.53 0.00", "Cu -1.94 -1.91 0.00", "Cu 3.35 -0.07 0.00", "Cu -0.15 -0.13 -3.60", "Cu -0.15 -0.13 3.60", "Cu -3.69 -0.07 0.00", "Cu -0.13 -3.70 0.00", "Cu 3.38 1.70 -1.78", "Cu 3.38 1.70 1.78", "Cu 3.45 -1.91 1.79", "Cu 3.45 -1.91 -1.79", "Cu 1.67 1.69 3.64", "Cu 1.67 1.69 -3.64", "Cu 1.68 3.54 -1.96", "Cu 1.68 3.54 1.96", "Cu -1.92 3.49 1.81", "Cu -1.92 3.49 -1.81", "Cu 1.66 -1.93 -3.60", "Cu 1.66 -1.93 3.60", "Cu 1.66 -3.72 1.79", "Cu 1.66 -3.72 -1.79", "Cu -3.71 1.70 1.77", "Cu -3.71 1.70 -1.77", "Cu -1.97 1.69 -3.62", "Cu -1.97 1.69 3.62", "Cu -1.95 -1.91 -3.57", "Cu -1.95 -1.91 3.57"]}, "warnings_in_any_run_including_those_set_aside": {"cutoff_below_recommended": "The cutoff of 420 eV is below the recommended 500 eV."}, "run_times": ["a stretch of the search, which is many r²SCAN relaxations and elastic bands, in our DFT code (107 atoms): 5,467 s on 16 vCPUs (AMD EPYC).", "r²SCAN single point, at the higher cutoff and on the finer mesh, in our DFT code, 3 runs (107 atoms): 322 to 369 s each on 16 vCPUs (AMD EPYC).", "r²SCAN relaxation and single point of a cell without the pair, in our DFT code, 3 runs (107 to 108 atoms): 389 to 448 s each on 16 vCPUs (AMD EPYC)."]}